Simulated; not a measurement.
{"formula": "K3Bi3SnS8", "space_group": "R-3m", "property": "Mössbauer parameters", "of": {"nucleus": "119Sn"}, "method": {"name": "r²SCAN+rVV10", "program": "dft", "known_error": "In our tests its isomer shifts missed 27 measured ones by 0.12 mm/s on average, and its splittings were typically a quarter off, and too large for tin(II)."}, "notes": ["The parameters are for atoms at rest. Velocities are for the γ ray of 23.87 keV. The splitting has the sign of eQVzz, for the excited level's tabulated quadrupole moment Q of −132 mb (Stone, IAEA, INDC(NDS)-0833, 2021).", "The isomer shift is against CaSnO₃ or SnO₂, from the density at the nucleus by a straight line that is fitted to the measured shifts of 27 sites. How well it ranks similar crystals hasn't been tested.", "Spin–orbit coupling is left out, which can move the gradients at and beside Bi and Sn. In our tests it moved some heavy elements' by next to nothing, and Bi's in Bi₂Se₃ by over half."], "caution": "The crystal's structure or ground state is in some doubt; see the notes after the results.", "values": {"sites": {"Sn": {"isomer_shift_mm_per_s": 1.07, "quadrupole_splitting_mm_per_s": -0.09, "Vzz_1e21_V_per_m2": 1.08, "asymmetry": 0, "Vzz_axis": "along c"}}}, "structure": {"cell": {"a": 8.027, "c": 22.472}, "sites": [["K", "9d", 0.5, 0, 0.5], ["Bi", "9e", 0.5, 0, 0], ["Sn", "3a", 0, 0, 0], ["S", "6c", 0, 0, 0.262], ["S", "18h", 0.1532, 0.8468, 0.0663]], "relaxed_in": "r²SCAN+rVV10", "starting_structure": "a calculated one from the Alexandria database"}, "ground_state": {"method": "r²SCAN+rVV10", "program": "dft", "energy_above_hull_meV_per_atom": 12, "magnetic_order": "none"}, "notes_on_the_results": {"notes": ["By Löwdin's projections, Sn's valence shell holds 1.17 s and 1.97 p electrons, of which the p orbital along the axis of Vzz holds 0.65 electrons, and the two across it 0.66 each on average. These counts move charge from anions to cations, so they compare only between sites with like neighbours, and to about 0.03 electron. In our tests an imbalance of under 0.2 electron followed the gradient poorly. In a few test crystals an s electron was worth about +3.6 mm/s of shift, and a p electron −0.4.", "The remaining notes are on the crystal's structure and ground state.", "Spin–orbit coupling narrows the gap in r²SCAN+rVV10 little, if at all. In our tests on such compounds of Pb, Bi or Po, that gap was typically 20 to 30% narrower than HSE06's, which may itself be too wide."]}, "run_times": {"this_property": ["r²SCAN+rVV10 single point with electric field gradients (15 atoms, 100 k-points): 26 s on 4 vCPUs (Intel Xeon).", "r²SCAN+rVV10 single point (15 atoms, 100 k-points): 30 s on 4 vCPUs (Intel Xeon).", "Together these used 3.7 vCPU-minutes."]}}